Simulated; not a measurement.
{"formula": "Sr2CdAs2", "space_group": "Cmc2_1", "property": "Seebeck coefficient against doping and temperature", "of": {"carriers": "holes"}, "method": {"name": "Boltzmann equation at a constant relaxation time, on r²SCAN's bands with spin–orbit coupling and without rVV10", "program": "The DFT code and BoltzTraP2 26.3.1", "known_error": "In our tests on 18 doped crystals with gaps under 1 eV in r²SCAN, it missed 76 measured coefficients by 24 μV/K in the median, and nine in ten by under 100. Our checks add no k-points between the lines that a note describes, so a value can occasionally be off by several times what they show, above all where many bands cross near an edge, as in a supercell."}, "notes": ["Each mass is that of one parabolic band with as many holes and the same conductivity or Seebeck coefficient.", "The values without an axis are for grains of all orientations side by side.", "While one sign of carrier conducts, the coefficient depends on how the relaxation time changes with energy, and not on its length. The second set of values has scattering in proportion to the density of states, which in doped crystals missed measurements by more, nearly always falling short, and sometimes had the wrong sign.", "Doping only moves the Fermi level in the static crystal's bands, which is crude at 10²¹ per cm³. Phonon drag and polarons are left out, and whether the crystal can be so doped or so heated isn't calculated."], "caution": "Some of these results are doubtful; see the notes after them.", "structure": {"cell": {"a": 4.446, "b": 16.887, "c": 7.595}, "sites": [["Sr", "4a", 0, 0.0344, 0], ["Sr", "4a", 0, 0.203, 0.3416], ["Cd", "4a", 0, 0.4044, 0.1565], ["As", "4a", 0, 0.1752, 0.7485], ["As", "4a", 0, 0.437, 0.7938]], "relaxed_in": "r²SCAN+rVV10", "starting_structure": "a measured one from the Crystallography Open Database"}, "values": {"net_doping_per_cm3": [1e+18, 1e+19, 1e+20, 1e+21], "seebeck_coefficient_microvolt_per_K": {"300 K": [411, 224, 95, 40], "600 K": [540, 346, 180, 77], "900 K": [606, 427, 245, 108]}, "seebeck_coefficient_with_scattering_by_density_of_states_microvolt_per_K": {"300 K": [337, 153, 31, 3], "600 K": [444, 250, 84, 12], "900 K": [371, 318, 138, 26]}, "seebeck_coefficient_by_axis_microvolt_per_K": {"a": {"300 K": [404, 216, 86, 39], "600 K": [528, 334, 170, 76], "900 K": [605, 418, 237, 108]}, "b": {"300 K": [422, 236, 103, 41], "600 K": [549, 354, 182, 77], "900 K": [603, 431, 246, 110]}, "c": {"300 K": [432, 247, 119, 42], "600 K": [577, 382, 210, 78], "900 K": [616, 456, 268, 106]}}, "conductivity_over_relaxation_time_1e18_per_ohm_m_s": {"300 K": [0.06, 0.57, 4.3, 26], "600 K": [0.045, 0.44, 3.8, 25], "900 K": [0.036, 0.35, 3.3, 23]}, "conductivity_over_relaxation_time_by_axis_1e18_per_ohm_m_s": {"a": {"300 K": [0.12, 1.1, 7.8, 42], "600 K": [0.082, 0.8, 6.7, 40], "900 K": [0.062, 0.61, 5.5, 38]}, "b": {"300 K": [0.04, 0.39, 3.3, 19], "600 K": [0.033, 0.32, 2.9, 19], "900 K": [0.027, 0.26, 2.5, 17]}, "c": {"300 K": [0.02, 0.2, 1.9, 18], "600 K": [0.019, 0.19, 1.9, 16], "900 K": [0.018, 0.18, 1.8, 15]}}, "undoped_seebeck_coefficient_microvolt_per_K": {"600 K": -482, "900 K": -341}, "undoped_seebeck_coefficient_with_scattering_by_density_of_states_microvolt_per_K": {"600 K": -809, "900 K": -548}, "undoped_seebeck_coefficient_by_axis_microvolt_per_K": {"a": {"600 K": -155, "900 K": -145}, "b": {"600 K": -607, "900 K": -410}, "c": {"600 K": -720, "900 K": -486}}, "undoped_conductivity_over_relaxation_time_1e18_per_ohm_m_s": {"600 K": 0.00021, "900 K": 0.0095}, "undoped_conductivity_over_relaxation_time_by_axis_1e18_per_ohm_m_s": {"a": {"600 K": 0.00023, "900 K": 0.0099}, "b": {"600 K": 0.00022, "900 K": 0.0095}, "c": {"600 K": 0.0002, "900 K": 0.009}}, "undoped_carriers_of_each_sign_per_cm3": {"600 K": 1000000000000000.0, "900 K": 5.5e+16}, "fermi_level_below_the_valence_band_top_eV": {"300 K": [-0.06, 0.01, 0.11, 0.33], "600 K": [-0.19, -0.07, 0.08, 0.31], "900 K": [-0.35, -0.17, 0.02, 0.29]}, "conductivity_mass_in_electron_masses": {"300 K": [0.47, 0.5, 0.65, 1.1], "600 K": [0.63, 0.64, 0.74, 1.1], "900 K": [0.8, 0.8, 0.87, 1.2]}, "seebeck_mass_in_electron_masses": {"300 K": [0.53, 0.55, 0.73, 1.3], "600 K": [0.72, 0.73, 0.86, 1.3], "900 K": [0.92, 0.93, 1.0, 1.3]}, "highest_power_factor_over_relaxation_time_1e10_W_per_m_K2_s": {"300 K": 4.6, "600 K": 16, "900 K": 28}, "doping_at_that_power_factor_per_cm3": {"300 K": 4e+20, "600 K": 5e+20, "900 K": 7e+20}, "seebeck_coefficient_at_that_power_factor_microvolt_per_K": {"300 K": 56, "600 K": 100, "900 K": 129}, "with_a_coefficient_of_at_least_100_microvolt_per_K": {"highest_power_factor_over_relaxation_time_1e10_W_per_m_K2_s": {"300 K": 3.9}, "doping_at_that_power_factor_per_cm3": {"300 K": 9e+19}, "seebeck_coefficient_at_that_power_factor_microvolt_per_K": {"300 K": 101}}, "gap_of_these_bands_eV": 0.97}, "ground_state": {"method": "r²SCAN+rVV10", "program": "dft", "energy_above_hull_meV_per_atom": 0, "magnetic_order": "none"}, "notes_on_the_results": {"notes": ["The undoped crystal's own electrons and holes change the coefficient by 10 μV/K or more up to 10¹⁸ per cm³ at 900 K, and the second set's often at heavier doping and lower temperature too. Those values hang on the gap, and on giving electrons and holes the same relaxation time. r²SCAN usually makes a gap too narrow. HSE06 gives these bands a gap of 1.19 eV.", "The bands have a gap of 0.97 eV, against a gap of 1.02 eV without spin–orbit coupling.", "Within 0.3 eV of their top, the valence bands have maxima at Γ (one valley) and at Γ (one valley, 0.12 eV lower).", "The sums count the calculated bands' states within 1.2 eV of the band edges, with BoltzTraP2's limit on the Fermi function's argument (fd._FD_XMAX) set to 60. For the second set, our script finds the mean squared velocity at each energy in bins of 0.005 meV, on up to eight randomly shifted k-meshes.", "BoltzTraP2 interpolated the bands from 284 k-points that symmetry leaves distinct, and misses further points near the edges by about 3 meV. The crystal's lattice planes lie up to 8.4 Å apart, so each k-point near a band edge was put on a line of 16 across the zone, at right angles to those planes. As a check, the sums were repeated with lines of half as many, and with a Fourier series that is smoother from one line to the next, each time with other random shifts. That changes the given tables of Seebeck coefficients and conductivities by 1% or less, with a coefficient's size taken as at least 86 μV/K and at most 500.", "The undoped values hang on the gap, and the coefficient above all on the assumption that electrons and holes have the same relaxation time. At 600 and 900 K they hold only for a perfect crystal, since a real one's defects can outnumber so few carriers. At 300 K so few carriers cross the gap that they aren't given.", "The highest power factor is sought among the dopings of 10¹⁷ to 10²¹ per cm³ that give the coefficient the carriers' own sign, and leave the Fermi level within 0.5 eV of the gap. At 300 K its coefficient is under 100 μV/K in size, so the carriers' own conduction of heat would leave a poor thermoelectric.", "The remaining notes are on the crystal's structure and ground state.", "At its size, the gap in r²SCAN+rVV10 is typically 20 to 40% too narrow, by our tests, and can be under half the real one."]}, "run_times": {"this_property": ["r²SCAN single point, 2 runs (10 atoms): 18 s (45 k-points) and 40 s (160 k-points) on 4 vCPUs (Intel Xeon).", "r²SCAN single point with band energies, 2 runs (10 atoms, 45 k-points): 19 s (bands at 4 k-points) and 31 s (bands at 62 k-points) on 4 vCPUs.", "r²SCAN+SOC single point with band energies, 4 runs (10 atoms, 45 k-points): from 12 s (bands at 4 k-points) to 36 s (bands at 53 k-points) on 16 vCPUs (AMD EPYC), summing to 96 s.", "r²SCAN+SOC single point with band energies (10 atoms, 45 k-points, bands at 191 k-points): 5.6 min on 16 vCPUs (Intel Xeon).", "BoltzTraP2, band interpolation and Boltzmann transport, 3 runs (10 atoms, 18 bands): from 19 s (284 irreducible k-points) to 29 s (209 irreducible k-points) on 4 vCPUs (AMD EPYC), summing to 74 s.", "BoltzTraP2, band interpolation and search for valleys (10 atoms, 18 bands, 99 irreducible k-points): 8 s on 4 vCPUs (AMD EPYC).", "Together these used 2.1 vCPU-hours."]}}